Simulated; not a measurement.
{"formula": "Li4CuTaO6", "space_group": "C2", "property": "band gap", "method": {"name": "HSE06, without phonons or spin–orbit coupling, but for the values that name the coupling", "program": "dft", "known_error": "In our tests on nine magnetic oxides of copper, HSE06's gap was always wider than the measured one, by 1.4 eV on average."}, "notes": ["Whether the gap is direct is judged in the zone of the magnetic cell, which is twice as large as the crystal's primitive cell and folds its bands.", "Excitations within a partly filled d shell can absorb light far below this gap.", "That is with the moments along c, and is only an estimate, since a magnet's band edges may be other states in the two methods.", "The remaining notes are on the crystal's structure and ground state.", "r²SCAN can choose the wrong magnetic order, or give one to a crystal that really has none."], "structure": {"cell": {"a": 5.085, "b": 8.821, "c": 5.104, "beta": 109.14}, "sites": [["Li", "2a", 0, 0, 0], ["Li", "2a", 0, 0.3141, 0], ["Li", "2a", 0, 0.6335, 0], ["Li", "2b", 0, 0.479, 0.5], ["Cu", "2b", 0, 0.1466, 0.5], ["Ta", "2b", 0, 0.8134, 0.5], ["O", "4c", 0.2254, 0.978, 0.7361], ["O", "4c", 0.2468, 0.8034, 0.2691], ["O", "4c", 0.2494, 0.1561, 0.2676]], "relaxed_in": "r²SCAN", "starting_structure": "a calculated one from the Open Quantum Materials Database"}, "values": {"band_gap_eV": 2.94, "gap_type": "indirect", "least_direct_gap_eV": 2.98, "band_gap_with_spin_orbit_eV": 2.93}, "ground_state": {"method": "r²SCAN", "program": "dft", "energy_above_hull_meV_per_atom": 34, "band_gap_eV": 1.51, "band_gap_with_spin_orbit_eV": 1.51, "magnetic_order": "antiferromagnetic"}, "notes_on_the_results": {"notes": ["The gap with spin–orbit coupling is HSE06's, less the 0.01 eV that the coupling takes from the gap in r²SCAN on this structure."]}, "run_times": {"this_property": ["HSE06 single point with band energies (24 atoms, 32 k-points, bands at 4 k-points, spin-polarised): 54 s on 16 vCPUs (Intel Xeon)."]}}